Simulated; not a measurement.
{"formula": "Ti6ZnC4", "space_group": "Cmcm", "property": "Bader charges", "method": {"name": "r²SCAN, with Bader's analysis of the density", "program": "our DFT code", "known_error": "In our tests on over 100 crystals, our DFT code's and VASP's mean charges of an element differed by 0.01 e in the median, and by about 0.3 e at most, in perchlorates, where our DFT code's match a calculation with all the electrons."}, "notes": ["Sites are numbered by element in the order of the structure's list, and are given only where an element's atoms differ by 0.05 e or more.", "A Bader charge is not an oxidation state: in a salt it's usually smaller, and in an alloy it also counts how the atoms share the space.", "Our own script averages the atoms' charges, and gives any maximum of the density on a bond between two like atoms of a non-metal or metalloid to those atoms.", "Electrons between the atoms, as in an electride, count as an atom's unless the density has a maximum there."], "values": {"mean_charges_e": {"Ti": 1.55, "Zn": -1.48, "C": -1.95}, "charges_of_unlike_sites_e": {"Ti1": 1.75, "Ti2": 1.15, "Ti3": 1.72, "Ti4": 1.48, "C1": -1.98, "C2": -1.92}, "mean_basin_volumes_Å3": {"Ti": 9.4, "Zn": 21.3, "C": 13.3}}, "structure": {"cell": {"a": 3.115, "b": 10.325, "c": 16.296}, "sites": [["Ti", "4a", 0, 0, 0], ["Ti", "4c", 0, 0.1448, 0.25], ["Ti", "8f", 0, 0.2741, 0.5773], ["Ti", "8f", 0, 0.4655, 0.1487], ["Zn", "4c", 0, 0.8415, 0.25], ["C", "8f", 0, 0.091, 0.1219], ["C", "8f", 0, 0.3614, 0.0403]], "relaxed_in": "r²SCAN", "starting_structure": "a calculated one from the Alexandria database"}, "ground_state": {"method": "r²SCAN", "program": "our DFT code", "energy_above_hull_meV_per_atom": 29, "magnetic_order": "none"}, "run_times": {"this_property": ["Our DFT code, r²SCAN single point with Bader charges (22 atoms, 441 k-points): 24 s on 16 vCPUs (AMD EPYC)."]}}